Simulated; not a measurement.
{"formula": "YV2Al20", "space_group": "Fd-3m", "property": "relaxed structure and formation energy", "method": {"name": "r²SCAN", "program": "dft", "known_error": "On alloys and other crystals with few anions or none in our tests, it missed measured formation enthalpies by 0.05 eV per atom and volumes by 1.5% on average. Its competing phases and elements may have used one too. Put on one zero, their energies agreed within 0.13 meV per atom in nine of ten, but about one magnetic run in fifty ended in another state."}, "notes": ["A learned potential took the relaxation's first steps, and DFT finished it. No distortion of lower symmetry was looked for, except any that an order of spins or orbitals brings, so the crystal may be unstable against one.", "The hull is built from a list of measured and predicted phases of these elements, in the same method. Most of those were relaxed by a learned potential and then loosely by DFT, which in a few left the potential's cell as it was.", "In our tests the cohesive energies of 22 transition metals missed by 0.4 eV per atom on average, and a compound carries its elements' errors in proportion.", "The states at the Fermi level are averaged over about 0.1 eV.", "A label such as Al1 counts that element's sites, in the structure's order.", "Our list of phases has no other structure of this formula, so none was compared."], "values": {"formation_energy_eV_per_atom": -0.21, "energy_above_hull_meV_per_atom": 0, "cohesive_energy_eV_per_atom": 3.92, "band_gap_eV": 0.0, "states_at_fermi_level_per_eV_per_atom": 0.35, "unenhanced_sommerfeld_coefficient_mJ_per_K2_per_mol_of_atoms": 0.82, "density_g_per_cm3": 3.25, "volume_Å3_per_atom": 16.22, "magnetic_order": "none", "dimensions_of_bonding": 3, "is_polar": false, "nearest_neighbours_Å": {"V–Al": 2.55, "Al–Al": 2.68, "Y–Al": 3.12}, "neighbours": {"Y": "16 Al (4 at 3.12 and 12 at 3.19 Å)", "V": "12 Al (6 at 2.55 and 6 at 2.78 Å) [icosahedron]", "Al1": "12 Al at 3.08 Å and 2 Y at 3.12 Å", "Al2": "2 V at 2.55 Å and 10 Al (2 at 2.68, 4 at 2.81 and 4 at 2.82 Å)", "Al3": "10 Al at 2.68 to 3.08 Å, 1 V at 2.78 Å and 1 Y at 3.19 Å"}, "lowest_mixture_of_other_formulas": [{"formula": "Al", "share_of_atoms": 0.478}, {"formula": "VAl3", "space_group": "I4/mmm", "share_of_atoms": 0.348, "formation_energy_eV_per_atom": -0.336, "structure_is_from": "the Materials Project"}, {"formula": "YAl3", "space_group": "P6_3/mmc", "share_of_atoms": 0.174, "formation_energy_eV_per_atom": -0.468, "structure_is_from": "the Materials Project"}], "energy_above_that_mixture_meV_per_atom": -11}, "measured": ["Measured at an unlisted temperature: a = 14.538 Å (Winiarski et al., Physical Review B, 2016; COD 1543138). The relaxed volume is 2.9% smaller. In the measured cell, the relaxed fractional coordinates put every atom within 0.02 Å of its measured place.", "The measured Debye temperature is 420 K, from the low-temperature heat capacity, on a polycrystal (Onosaka et al., arXiv:1112.5229, 2011).", "The measured superconducting critical temperature is 0.69 K, from the jump in heat capacity, on a polycrystal (Onosaka et al., arXiv:1112.5229, 2011).", "Measured: volume 16.70 Å³/atom (diffraction)."], "structure": {"origin_choice": 2, "cell": {"a": 14.397}, "sites": [["Y", "8a", 0.125, 0.125, 0.125], ["V", "16d", 0.5, 0.5, 0.5], ["Al", "16c", 0, 0, 0], ["Al", "48f", 0.4868, 0.125, 0.125], ["Al", "96g", 0.0589, 0.0589, 0.3257]], "relaxed_in": "r²SCAN", "before_relaxation": {"source": "a measured one from the Crystallography Open Database", "space_group": "Fd-3m", "origin_choice": 2, "cell": {"a": 14.538}, "sites": [["Y", "8a", 0.125, 0.125, 0.125], ["V", "16d", 0.5, 0.5, 0.5], ["Al", "16c", 0, 0, 0], ["Al", "48f", 0.4861, 0.125, 0.125], ["Al", "96g", 0.0595, 0.0595, 0.3251]]}}, "notes_on_the_results": {"notes": ["The formation energy is relative to hcp Y (ferromagnetic in r²SCAN, unlike the real metal; the moments lower it by about 40 meV per atom), bcc V and fcc Al.", "The relaxed crystal is itself among the listed phases, and the Materials Project or the COD lists a sample in its space group.", "No lower state came from starting with parallel or opposed spins."]}, "run_times": {"relaxation_and_ground_state": ["The learned potential PET-OMat, first guess at the structure, which DFT may not use (46 atoms): 8 s on 4 vCPUs (Intel Xeon).", "r²SCAN single point (46 atoms, 16 k-points, spin-polarised): 25 s on 4 vCPUs (AMD EPYC).", "r²SCAN single point, 6 runs: from 6 s (46 atoms, 4×4×4 k-mesh, light settings) to 77 s (92 atoms, 32 k-points, spin-polarised, light settings) on 16 vCPUs (AMD EPYC), summing to 2.2 min.", "r²SCAN relaxation (46 atoms, 4×4×4 k-mesh, 5 steps): 14 s on 16 vCPUs (AMD EPYC).", "r²SCAN single point with band energies (46 atoms, 4×4×4 k-mesh, bands at 32 k-points): 16 s on 16 vCPUs (AMD EPYC).", "Together these used 46 vCPU-minutes."]}}